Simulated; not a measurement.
{"formula": "C9H6FeO8", "space_group": "P-1", "property": "orbital make-up of the electronic states", "method": {"name": "r²SCAN+rVV10, with Löwdin's projections of the states", "program": "our DFT code", "known_error": "In our tests on 61 crystals, our DFT code and VASP agreed within 0.05 eV on a centre and 1 point on a share nine times in ten, but another choice of orbitals often changes a share by 10 to 60% of itself, and typically moves a centre by 0.1 eV, or by 0.3 for an early metal's d and 0.7 for a metal's p."}, "notes": ["Our DFT code projects the states on free atoms' orbitals, made orthogonal by Löwdin's method, and our own script averages over energy, so counts and shares are approximate.", "A shell's centre is the mean energy of the middle 80% of its filled states, over all its element's atoms, and its marks are the means around their 10% and 90% points. Its count includes its share of the bonds, so a formally empty shell has one too.", "What a shell has below the lowest energy that is counted, as in the 2s bands of N, O and F, is left out, so its count can be short.", "Energies are from the valence-band top, and states are counted down to −12 eV. A shell may have gaps between its marks, so its centre is a mean and needn't be a level. Weight in a distant band can pull a mark far out, and the centre too.", "The shares of the highest filled and the lowest empty state are means over any states that are degenerate with them. Those within 0.3 eV can differ, since a flatter band nearby can outweigh that state.", "The rest of the states lies in shells that aren't named, such as most elements' outer s, or in no orbital, as between the atoms. Most metals' empty p shells aren't projected on, so their neighbours' counts and shares take in part of that weight.", "The remaining notes are on the crystal's structure and ground state.", "In a crystal of molecules, the gap in r²SCAN+rVV10 was typically 35 to 45% narrower than by G₀W₀ in our tests."], "values": {"filled_shells": {"Fe 3d": {"electrons_per_atom": 6.8, "centre_eV": -2.68, "lower_mark_eV": -6.8, "upper_mark_eV": -1.2}, "H 1s": {"electrons_per_atom": 0.6, "centre_eV": -5.35, "lower_mark_eV": -8.9, "upper_mark_eV": -3.1}, "C 2p": {"electrons_per_atom": 2.3, "centre_eV": -6.01, "lower_mark_eV": -8.8, "upper_mark_eV": -3.2}, "O 2p": {"electrons_per_atom": 4.4, "centre_eV": -5.65, "lower_mark_eV": -8.7, "upper_mark_eV": -1.7}}, "shares_within_0.3_eV_of_the_valence_band_top_percent": {"O 2p": 54, "C 2p": 25, "Fe 3d": 13, "H 1s": 1, "the rest": 8}, "shares_within_0.3_eV_of_the_conduction_band_bottom_percent": {"C 2p": 51, "O 2p": 38, "Fe 3d": 3, "H 1s": 3, "the rest": 4}, "shares_of_the_highest_filled_state_percent": {"O 2p": 53, "C 2p": 27, "Fe 3d": 13, "the rest": 7}, "shares_of_the_lowest_empty_state_percent": {"C 2p": 51, "O 2p": 37, "H 1s": 3, "Fe 3d": 3, "the rest": 5}}, "structure": {"cell": {"a": 6.255, "b": 8.768, "c": 10.571, "alpha": 86.94, "beta": 89.04, "gamma": 68.75}, "sites": [["Fe", "2i", 0.159, 0.2203, 0.321], ["H", "2i", 0.0518, 0.8096, 0.0674], ["H", "2i", 0.1286, 0.1616, 0.7961], ["H", "2i", 0.2064, 0.0139, 0.9265], ["H", "2i", 0.401, 0.5658, 0.1118], ["H", "2i", 0.4478, 0.5921, 0.2765], ["H", "2i", 0.4895, 0.2852, 0.8438], ["C", "2i", -0.002, 0.7896, 0.5363], ["C", "2i", 0.0459, 0.8825, 0.7553], ["C", "2i", 0.0641, 0.1008, 0.8719], ["C", "2i", 0.0898, 0.5544, 0.7143], ["C", "2i", 0.2488, 0.5262, 0.8322], ["C", "2i", 0.2597, 0.2362, 0.161], ["C", "2i", 0.3244, 0.3249, 0.3921], ["C", "2i", 0.3807, 0.0223, 0.3498], ["C", "2i", 0.4891, 0.4083, 0.8201], ["O", "2i", 0.072, 0.9831, 0.1817], ["O", "2i", 0.0979, 0.8025, 0.4479], ["O", "2i", 0.11, 0.4344, 0.6579], ["O", "2i", 0.1629, 0.5862, 0.9296], ["O", "2i", 0.2531, 0.834, 0.7462], ["O", "2i", 0.3427, 0.2315, 0.0639], ["O", "2i", 0.4249, 0.3914, 0.4391], ["O", "2i", 0.4749, 0.1005, 0.63]], "relaxed_in": "r²SCAN+rVV10", "starting_structure": "a measured one from the Crystallography Open Database"}, "ground_state": {"method": "r²SCAN+rVV10", "program": "our DFT code", "energy_above_hull_meV_per_atom": 334, "magnetic_order": "none"}, "run_times": {"this_property": ["Our DFT code, r²SCAN+rVV10 single point with density of states (48 atoms, 45 k-points, 420-point k-mesh for the density of states): 3.2 min on 16 vCPUs (Intel Xeon)."]}}